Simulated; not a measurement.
{"formula": "Nd3Si2O8Cl", "space_group": "C2/c", "property": "electric field gradients and quadrupole couplings", "method": {"name": "r²SCAN", "program": "our DFT code", "known_error": "In our tests on 74 crystals, 83 quadrupole couplings of various elements lay typically 10% from the measured ones, and within 25% four times in five, though small ones can be far off."}, "notes": ["The gradients are for atoms at rest. Vzz is the tensor's principal value of largest size. A coupling is the size of eQVzz/h, for the isotope's tabulated quadrupole moment Q (Stone, IAEA, INDC(NDS)-0833, 2021). A site's number counts its element's sites in the structure's order.", "Any hyperfine field from the 4f moments of Nd is left out.", "The remaining notes are on the crystal's structure and ground state.", "Nd is calculated as trivalent, with its 4f electrons held in the core, so their moment and levels are left out. Its PAW file is pslibrary's, regenerated with an added f projector that was set by agreement with VASP.", "The gap in r²SCAN is usually too narrow, but the 4f levels that are left out, above all Pr's and Tb's, can really lie inside a wide gap, and make the real one narrower still."], "values": {"sites": {"Nd1": {"Vzz_1e21_V_per_m2": null}, "Nd2": {"Vzz_1e21_V_per_m2": null}, "Si": {"Vzz_1e21_V_per_m2": -1.64, "asymmetry": 0.41}, "O1": {"Vzz_1e21_V_per_m2": 2.83, "asymmetry": 0.49, "isotope": "17O", "quadrupole_coupling_size_MHz": 1.75, "highest_NQR_line_MHz": 0.504}, "O2": {"Vzz_1e21_V_per_m2": 3.21, "asymmetry": 0.4, "isotope": "17O", "quadrupole_coupling_size_MHz": 1.99, "highest_NQR_line_MHz": 0.579}, "O3": {"Vzz_1e21_V_per_m2": 3.14, "asymmetry": 0.62, "isotope": "17O", "quadrupole_coupling_size_MHz": 1.94, "highest_NQR_line_MHz": 0.548}, "O4": {"Vzz_1e21_V_per_m2": 2.76, "asymmetry": 0.35, "isotope": "17O", "quadrupole_coupling_size_MHz": 1.71, "highest_NQR_line_MHz": 0.501}, "Cl": {"Vzz_1e21_V_per_m2": -3.77, "asymmetry": 0.28, "Vzz_axis": "at 86° to its shortest bond (to Nd)", "isotope": "35Cl", "quadrupole_coupling_size_MHz": 7.45, "highest_NQR_line_MHz": 3.78}}}, "structure": {"cell": {"a": 14.138, "b": 6.423, "c": 8.778, "beta": 98.27}, "sites": [["Nd", "4e", 0, 0.0729, 0.25], ["Nd", "8f", 0.1861, 0.394, 0.672], ["Si", "8f", 0.1583, 0.0536, 0.0259], ["O", "8f", 0.0773, 0.1265, 0.5334], ["O", "8f", 0.1452, 0.2375, 0.1464], ["O", "8f", 0.1541, 0.1127, 0.8458], ["O", "8f", 0.238, 0.4416, 0.419], ["Cl", "4e", 0, 0.5234, 0.25]], "relaxed_in": "r²SCAN", "starting_structure": "a measured one from the Crystallography Open Database"}, "ground_state": {"method": "r²SCAN", "program": "our DFT code", "energy_above_hull_meV_per_atom": 0, "magnetic_order_without_4f_moments": "none"}, "notes_on_the_results": {"notes": ["In 10²¹ V/m², Vzz comes out as +13.7 (asymmetry 0.48) at Nd1 and +17.2 (asymmetry 0.47) at Nd2. That isn't given as a value, since the 4f electrons are frozen as a round shell, which leaves out their own gradient.", "By Löwdin's projections, Cl's p orbital along the axis of Vzz holds 1.89 electrons, and the two across it 1.79 each on average. These counts move charge from anions to cations, so they compare only between sites with like neighbours, and to about 0.03 electron. In our tests an imbalance of under 0.2 electron followed the gradient poorly."]}, "run_times": {"this_property": ["Our DFT code, r²SCAN single point with electric field gradients (28 atoms, 120 k-points): 16 s on 16 vCPUs (AMD EPYC).", "Our DFT code, r²SCAN single point (28 atoms, 120 k-points): 19 s on 16 vCPUs (AMD EPYC).", "Together these used 9.3 vCPU-minutes."]}}